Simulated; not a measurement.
{"formula": "KGaPaBr6", "space_group": "P-31c", "property": "effective masses", "method": {"name": "r²SCAN+rVV10 without spin–orbit coupling or phonons, as the bare bands' conductivity masses, averaged over each edge's carriers at 300 K", "program": "The DFT code and BoltzTraP2 26.3.1"}, "notes": ["A carrier's mass is the harmonic mean over directions.", "The distance to the next band is the least at one k-point, among the states within 0.1 eV of the edge.", "A density-of-states mass is that of one band with both spins which would hold as many carriers.", "The moments are held in their order, which a real crystal may have lost at 300 K. Another order, even of nearly the same energy, can halve or double a heavy mass.", "Values are capped at 50 mₑ. A heavier mass is only rough, and the interpolation's noise can make it far too light.", "In reality an actinide's 5f bands are much changed by spin–orbit coupling and by correlation, which are left out, so the figures for any edge that is made of them are only a rough guide.", "Coordinates of k are in the reciprocal axes of the conventional cell.", "The remaining notes are on the crystal's structure and ground state.", "Few compounds of Pa have been made, so a missing competing phase is likelier than usual.", "A partly filled 5f shell has several states in r²SCAN, and a calculation can end in one that is up to 0.1 eV per atom above the lowest, with another gap and another ranking of the magnetic orders.", "r²SCAN puts the filled 5f levels of protactinium too high and the empty ones too low, so the real gap may be much wider than r²SCAN's, as it was by 1.5 to 2 eV in our tests of three dioxides.", "With spin–orbit coupling a gap in r²SCAN+rVV10 is usually too narrow, so it needn't be nearer the real one than the gap without.", "r²SCAN+rVV10 can choose the wrong magnetic order, or give one to a crystal that really has none."], "caution": "Some of these results are doubtful; see the notes after them.", "structure": {"cell": {"a": 7.689, "c": 13.044}, "sites": [["K", "2b", 0, 0, 0], ["Ga", "2c", "1/3", "2/3", 0.25], ["Pa", "2d", "2/3", "1/3", 0.25], ["Br", "12i", 0.0257, 0.3743, 0.6278]], "relaxed_in": "r²SCAN+rVV10", "starting_structure": "a calculated one from the Alexandria database"}, "values": {"electron_mass_mₑ": "over 50", "electron_masses_by_direction_mₑ": {"in the ab plane": "over 50", "along c": "over 50"}, "electron_density_of_states_mass_mₑ": 24, "effective_density_of_conduction_states_at_300_K_per_cm3": 3e+21, "conduction_bottom_at": "near k = (0.56, −0.13, 0.44)", "distance_to_the_next_conduction_band_of_its_spin_eV": 0.0, "distance_to_the_conduction_bottom_of_the_other_spin_eV": 0.4, "hole_mass_mₑ": "over 50", "hole_masses_by_direction_mₑ": {"in the ab plane": "over 50", "along c": "over 50"}, "hole_density_of_states_mass_mₑ": 23, "effective_density_of_valence_states_at_300_K_per_cm3": 2.8e+21, "valence_top_at": "Γ", "distance_to_the_next_valence_band_of_its_spin_eV": 0.0, "distance_to_the_valence_top_of_the_other_spin_eV": 1.41}, "ground_state": {"method": "r²SCAN+rVV10", "program": "dft", "energy_above_hull_meV_per_atom": 53, "magnetic_order": "ferromagnetic", "kind_of_order_is_decided_in_this_method": false}, "notes_on_the_results": {"notes": ["The conduction band comes within 0.02 eV of its bottom at M too.", "Electrons, whose edge lies at a point near k = (0.56, −0.13, 0.44): 140 mₑ in the ab plane and 69 along c, with a harmonic mean of 100. Their band comes within 0.02 eV of that edge at M, where the gap counts as direct. Their density-of-states mass, that of one band with both spins which would hold as many carriers as all their valleys do, is 24.3 mₑ. At the edge's own wavevector, the next band of its spin lies 0.01 eV higher. Among the states within 0.1 eV of the edge, that vertical distance falls to zero. The other spin's edge lies about 0.40 eV higher.", "The valence band comes within 0.02 eV of its top at M too.", "Holes, whose edge lies at Γ: 24000 mₑ in the ab plane and 83000 along c, with a harmonic mean of 32000. Their band comes within 0.02 eV of that edge at M, where the gap counts as direct. Their density-of-states mass, that of one band with both spins which would hold as many carriers as all their valleys do, is 23.2 mₑ. Two bands of one spin meet at the edge, to within 5 meV. The other spin's edge lies about 1.41 eV lower.", "The gap of these bands, 1.29 eV, is well under HSE06's, 3.39, so their edges may be other states than the real ones, or have other shapes.", "The interpolation failed our checks on a uniform k-mesh of 96 points, so these masses are from one of 847, with any finer points near the band edges.", "A check of the slopes at some points suggests that the interpolation makes the holes about 8% too light.", "The remaining notes are on the crystal's structure and ground state.", "The ground state's moments on protactinium are the spins alone, without the orbital moments that spin–orbit coupling brings. The real moments on protactinium, and their order, may be quite different, or they may vanish.", "The magnetic order is undecided, since the lowest states are too close to rank with confidence. The spins lie 7.7 Å or more apart and hardly couple, so they would be paramagnetic at all but the lowest temperatures."], "on_the_method": {"known_error": "We have no test on magnets or on bands as narrow as its electrons' and holes', whose masses depend strongly on the functional, and whose real carriers often hop as small polarons."}}, "run_times": {"this_property": ["r²SCAN+rVV10 single point with band energies, 16 runs (18 atoms, 75 k-points, spin-polarised): from 13 s (bands at 18 k-points) to 3.3 min (bands at 320 k-points) on 16 vCPUs (Intel Xeon), summing to 21 min.", "BoltzTraP2, band interpolation and Boltzmann transport, 3 runs (18 atoms, 20 bands): from 6 s (18 irreducible k-points) to 17 s (291 irreducible k-points) on 4 vCPUs (Intel Xeon), summing to 30 s.", "Together these used 5.6 vCPU-hours."]}}